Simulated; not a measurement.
{"material": "amorphous SiO₂/largely crystalline HfO₂ with an oxide layer of 75% Gd and 25% Ca", "family": "dipole layers between amorphous silica and largely crystalline hafnia", "design": {"dopant": "Gd", "codopant": "Ca", "share": 25}, "added_cations_1e14_per_cm2": {"Ca": 1.81, "Gd": 5.44}, "method": "Learned potentials made this structure. NEP89 quenched the two films, and PET-MAD relaxed them, and then, with every mass set to 25 u, melted the middle of the stack at 5000 K, held it at 3200 K for 4.5 ps, cooled it to 1400 K in 9 ps and then to 100 K, and relaxed it. r²SCAN in VASP at 420 eV (PAW, Γ point, dipole correction) then relaxed it for up to 12 steps, towards 0.12 eV/Å. Atoms tagged 0 stayed where the potentials put them, and those tagged 2 moved as one body. A threshold shift is the vacuum step of a blank, which is the same stack with a layer of HfO₂, less this stack's. The learned potential is poor for open 4f shells, so it melted Y in place of Gd, and only the DFT relaxation tells the two apart. There Gd is trivalent, with its 4f electrons held in the core, so their levels are left out of the gap. Our DFT code has no PAW file of Eu, Gd or Yb with 4f in the core, so VASP calculated these cells. The undoped ones are our DFT code's.", "check_against_measurements": "This method missed its check: for six elements, differences between mean shifts were 0.32 V off, where 0.25 was allowed and predicting no change gives 0.44. That supports a large change's direction, and not its size. The other quantities are unchecked. No measured shift was compared for Ca. Measured with Gd alone, in other stacks: about −0.35 V from a cap of unknown dose, though +0.11 V without the gate's silicon overlayer (Caraveo-Frescas et al., Applied Physics Letters, 2012).", "limits": "There is no silicon channel, gate metal or fixed charge, and the layer was put at the interface by hand. The potentials have no explicit long-range electrostatics. PET-MAD's energies favour large dipoles more than r²SCAN's do, so it probably exaggerates differences between layers. The slab's free faces can set its gap. The melt's height is fixed by an assumed volume for each oxide, which the added thickness mostly repeats.", "note": "This is one small glass. Its step scatters from glass to glass by 0.6 to 1.2 V, depending on the layer, so only the mean of many is a prediction. A state's shares are of its weight inside VASP's PAW spheres, and another division would give other shares.", "zero_of_the_shifts": "The blank only adds HfO₂ to HfO₂, which should shift nothing, yet its vacuum step lies 0.26 ± 0.05 V from that of the stack with no layer, for an unknown cause. So the zero of these shifts is unsure by about that much, and those from the blank were mostly more negative than the measured ones.", "threshold_shift_of_all_cells_V": {"mean": -0.67, "standard_error": 0.079, "cells": 127, "mean_from_the_stack_with_no_layer": -0.409}, "r2SCAN": {"vacuum_step_hafnia_less_silica_eV": -1.206, "slab_gap_eV": 4.509, "highest_filled_state_shares": {"O": 0.94, "Si": 0.0, "Hf": 0.05, "Gd": 0.0, "Ca": 0.0}, "lowest_empty_state_shares": {"O": 0.14, "Si": 0.0, "Hf": 0.83, "Gd": 0.03, "Ca": 0.0}, "threshold_shift_V": -0.378, "largest_force_left_eV_per_angstrom": 0.077, "dopants": {"Ca": {"effective_coordination_number": 4.84, "oxygen_bond_angstrom": 2.363, "share_of_its_oxygens_on_Si": 0.56, "share_of_its_oxygens_on_Hf": 0.56}, "Gd": {"effective_coordination_number": 5.37, "oxygen_bond_angstrom": 2.281, "share_of_its_oxygens_on_Si": 0.31, "share_of_its_oxygens_on_Hf": 0.72}}, "Si_O_Si_bridges": 43, "oxygens_on_one_Si": 10, "O_O_bonds": 0}, "structure_from_the_learned_potentials": {"cell_angstrom": [10.5, 10.5, 29.0], "elements": "O O Si O O O O Si O O O Si O O O Si O Si Si O O O O O O O Si O Si Si O O O Si O O Si O Si O Si O O O O Si O O Si O Si O O O O Si O O Si O O Si Si O O Si Si O Si Si O O O Hf O Hf O Hf Hf Hf Hf Hf O O O O O Hf O O O O O O O Hf O Hf O Hf O Hf O O Hf O Hf O Hf O O O Hf O O O O Hf O O O O O Hf O Hf Hf O O O Hf O Hf O O O O Hf O Hf O O O O Gd O O Gd O O O O Gd Gd O O O Gd Ca Ca O Gd O", "tags": "0111011001111001111101001101100101010000011001100000110001111011000011011112221212222212111212112221222111221211112221221212112112111111222221211111111111111111111", "positions_angstrom": [[8.967, 6.445, 8.223], [6.856, 0.071, 15.286], [6.591, 1.275, 14.241], [4.874, 6.823, 9.759], [9.405, 0.626, 8.109], [10.465, 4.762, 12.862], [9.274, 4.904, 10.417], [9.169, 3.607, 6.354], [5.308, 5.463, 5.396], [7.825, 5.198, 15.096], [7.619, 9.002, 12.321], [9.084, 5.007, 12.066], [5.808, 7.122, 12.161], [7.286, 8.563, 7.987], [1.901, 3.538, 7.636], [3.926, 4.305, 14.211], [8.363, 0.313, 10.473], [2.083, 4.362, 9.008], [9.656, 10.423, 9.555], [3.026, 9.492, 9.761], [4.008, 9.13, 7.476], [3.706, 4.608, 9.035], [6.119, 5.39, 7.828], [0.86, 5.498, 8.897], [3.517, 0.475, 11.938], [0.795, 7.209, 15.521], [3.455, 10.267, 8.472], [5.515, 4.397, 13.961], [3.731, 0.453, 13.627], [6.698, 5.622, 6.276], [3.082, 10.198, 5.314], [2.286, 0.726, 14.317], [2.336, 0.606, 7.648], [7.393, 10.484, 11.688], [7.866, 4.524, 5.929], [0.456, 0.223, 10.402], [9.377, 0.523, 6.482], [7.292, 7.122, 5.92], [1.704, 3.716, 6.034], [3.676, 7.601, 5.18], [1.979, 0.696, 6.053], [3.102, 3.428, 13.003], [7.868, 4.066, 12.67], [3.804, 6.419, 7.36], [4.608, 0.813, 8.994], [7.357, 7.486, 11.788], [5.885, 0.146, 11.155], [8.884, 2.026, 6.03], [8.414, 7.812, 8.898], [9.402, 3.874, 7.939], [4.685, 5.792, 8.551], [0.396, 0.261, 5.905], [2.076, 3.689, 10.527], [0.488, 4.522, 16.24], [2.661, 4.949, 5.471], [9.754, 5.168, 8.844], [0.123, 4.007, 5.672], [3.196, 5.756, 14.258], [7.123, 4.149, 14.137], [4.206, 5.12, 11.574], [7.572, 7.417, 10.207], [7.172, 8.71, 6.353], [3.488, 3.697, 11.401], [4.54, 2.563, 10.919], [8.358, 9.813, 5.984], [4.127, 9.036, 5.859], [3.829, 6.07, 5.777], [2.122, 2.226, 5.477], [4.434, 6.721, 11.326], [4.608, 0.961, 10.653], [5.762, 9.239, 5.687], [9.638, 8.788, 9.278], [7.366, 4.379, 20.148], [7.222, 3.111, 18.481], [1.861, 2.097, 17.878], [3.851, 9.448, 22.285], [0.35, 5.566, 23.765], [2.098, 1.611, 23.388], [3.753, 8.397, 18.574], [7.347, 4.204, 22.295], [5.538, 5.751, 19.636], [2.1, 6.863, 23.393], [9.089, 5.614, 21.813], [7.351, 8.011, 23.82], [9.087, 0.363, 21.802], [0.349, 8.009, 23.815], [3.38, 8.136, 16.401], [0.349, 4.2, 22.29], [7.263, 9.67, 20.095], [1.797, 7.27, 18.5], [4.019, 9.634, 20.158], [5.602, 8.333, 22.004], [8.904, 4.431, 17.999], [2.098, 5.613, 21.809], [5.711, 4.435, 18.109], [0.395, 8.762, 18.25], [7.346, 2.758, 23.817], [7.348, 9.45, 22.285], [9.096, 3.087, 22.001], [9.02, 5.614, 19.673], [9.098, 8.333, 22.001], [0.348, 9.448, 22.286], [7.343, 0.316, 23.759], [0.367, 4.834, 20.084], [7.297, 8.323, 18.455], [0.264, 9.701, 20.069], [9.095, 1.613, 23.387], [5.597, 3.087, 22.003], [1.968, 0.867, 19.592], [5.6, 5.615, 21.811], [3.913, 4.431, 20.21], [5.005, 1.43, 13.911], [0.067, 2.933, 17.487], [10.3, 1.926, 15.808], [3.85, 0.314, 23.758], [2.1, 3.084, 21.998], [0.349, 2.757, 23.81], [8.988, 0.632, 19.712], [5.596, 0.364, 21.799], [3.849, 8.008, 23.815], [9.51, 7.14, 18.35], [2.099, 8.334, 22.001], [3.852, 6.948, 19.977], [5.6, 6.862, 23.398], [7.602, 8.062, 16.456], [1.899, 9.124, 15.155], [5.597, 1.609, 23.388], [1.233, 8.724, 13.392], [3.804, 1.658, 19.646], [0.341, 0.316, 23.758], [5.539, 0.55, 19.592], [5.789, 1.806, 17.929], [2.274, 5.639, 19.739], [8.956, 9.742, 18.176], [2.607, 4.75, 18.044], [0.118, 1.821, 19.628], [7.346, 5.567, 23.775], [9.098, 6.864, 23.397], [3.846, 2.756, 23.817], [3.849, 4.2, 22.292], [2.096, 0.361, 21.805], [8.737, 1.801, 17.833], [3.849, 5.566, 23.767], [5.545, 9.633, 17.969], [9.34, 6.143, 16.203], [2.194, 9.845, 18.297], [3.069, 7.469, 11.696], [5.573, 8.76, 15.822], [7.526, 1.009, 12.934], [0.366, 9.652, 16.379], [7.284, 1.739, 19.995], [3.435, 3.629, 15.599], [8.951, 0.277, 16.199], [3.91, 3.025, 17.79], [5.479, 7.213, 18.094], [7.177, 2.654, 14.859], [8.519, 6.538, 12.417], [1.855, 9.495, 11.429], [1.444, 6.497, 13.05], [1.127, 2.953, 14.354], [4.07, 9.489, 14.254], [2.34, 5.923, 16.303], [7.35, 6.854, 19.815]]}, "structure_after_r2SCAN": {"cell_angstrom": [10.5, 10.5, 29.0], "elements": "O O Si O O O O Si O O O Si O O O Si O Si Si O O O O O O O Si O Si Si O O O Si O O Si O Si O Si O O O O Si O O Si O Si O O O O Si O O Si O O Si Si O O Si Si O Si Si O O O Hf O Hf O Hf Hf Hf Hf Hf O O O O O Hf O O O O O O O Hf O Hf O Hf O Hf O O Hf O Hf O Hf O O O Hf O O O O Hf O O O O O Hf O Hf Hf O O O Hf O Hf O O O O Hf O Hf O O O O Gd O O Gd O O O O Gd Gd O O O Gd Ca Ca O Gd O", "tags": "0111011001111001111101001101100101010000011001100000110001111011000011011112221212222212111212112221222111221211112221221212112112111111222221211111111111111111111", "positions_angstrom": [[8.967, 6.445, 8.223], [6.789, 0.056, 15.225], [6.545, 1.272, 14.196], [4.866, 6.825, 9.755], [9.405, 0.626, 8.109], [10.438, 4.746, 12.841], [9.263, 4.905, 10.401], [9.169, 3.607, 6.354], [5.308, 5.463, 5.396], [7.79, 5.201, 15.018], [7.598, 8.986, 12.312], [9.062, 4.991, 12.04], [5.785, 7.115, 12.154], [7.286, 8.563, 7.987], [1.901, 3.538, 7.636], [3.93, 4.313, 14.156], [8.252, 0.276, 10.418], [2.082, 4.359, 9.004], [9.595, 10.441, 9.56], [3.015, 9.504, 9.76], [4.008, 9.13, 7.476], [3.701, 4.609, 9.026], [6.119, 5.39, 7.828], [0.86, 5.498, 8.897], [3.443, 0.511, 11.904], [0.842, 7.171, 15.396], [3.455, 10.267, 8.472], [5.51, 4.384, 13.864], [3.676, 0.468, 13.582], [6.698, 5.622, 6.276], [3.082, 10.198, 5.314], [2.232, 0.735, 14.27], [2.336, 0.606, 7.648], [7.329, 10.46, 11.672], [7.866, 4.524, 5.929], [0.355, 0.309, 10.437], [9.377, 0.523, 6.482], [7.292, 7.122, 5.92], [1.704, 3.716, 6.034], [3.676, 7.601, 5.18], [1.979, 0.696, 6.053], [3.085, 3.424, 12.98], [7.851, 4.034, 12.609], [3.804, 6.419, 7.36], [4.608, 0.813, 8.994], [7.334, 7.47, 11.775], [5.803, 0.088, 11.193], [8.884, 2.026, 6.03], [8.414, 7.812, 8.898], [9.402, 3.874, 7.939], [4.685, 5.792, 8.551], [0.396, 0.261, 5.905], [2.072, 3.669, 10.509], [0.481, 4.478, 16.088], [2.661, 4.949, 5.471], [9.754, 5.168, 8.844], [0.123, 4.007, 5.672], [3.236, 5.781, 14.179], [7.104, 4.131, 14.074], [4.197, 5.113, 11.546], [7.563, 7.412, 10.197], [7.172, 8.71, 6.353], [3.484, 3.688, 11.383], [4.54, 2.557, 10.909], [8.358, 9.813, 5.984], [4.127, 9.036, 5.859], [3.829, 6.07, 5.777], [2.122, 2.226, 5.477], [4.408, 6.717, 11.318], [4.57, 0.952, 10.651], [5.762, 9.239, 5.687], [9.635, 8.796, 9.299], [7.386, 4.393, 20.044], [7.251, 3.112, 18.396], [1.864, 1.999, 17.759], [3.868, 9.474, 22.166], [0.367, 5.593, 23.645], [2.115, 1.637, 23.269], [3.773, 8.401, 18.475], [7.364, 4.23, 22.176], [5.569, 5.766, 19.52], [2.116, 6.89, 23.274], [9.106, 5.64, 21.694], [7.368, 8.038, 23.7], [9.104, 0.389, 21.682], [0.366, 8.036, 23.696], [3.382, 8.131, 16.336], [0.366, 4.227, 22.171], [7.281, 9.688, 19.994], [1.805, 7.259, 18.42], [4.057, 9.62, 20.054], [5.619, 8.36, 21.885], [8.943, 4.429, 17.913], [2.115, 5.639, 21.69], [5.753, 4.452, 18.015], [0.405, 8.758, 18.188], [7.364, 2.785, 23.698], [7.366, 9.476, 22.166], [9.112, 3.114, 21.882], [9.037, 5.616, 19.572], [9.115, 8.36, 21.882], [0.365, 9.475, 22.167], [7.36, 0.343, 23.64], [0.366, 4.857, 20.019], [7.31, 8.348, 18.368], [0.294, 9.726, 19.981], [9.112, 1.639, 23.268], [5.614, 3.113, 21.884], [1.968, 0.846, 19.484], [5.617, 5.642, 21.692], [3.93, 4.443, 20.072], [4.964, 1.433, 13.85], [0.109, 2.92, 17.386], [10.304, 1.9, 15.734], [3.867, 0.34, 23.639], [2.118, 3.11, 21.879], [0.366, 2.783, 23.691], [9.008, 0.664, 19.619], [5.613, 0.39, 21.68], [3.866, 8.034, 23.696], [9.557, 7.141, 18.291], [2.116, 8.36, 21.882], [3.878, 6.928, 19.827], [5.618, 6.889, 23.278], [7.671, 8.104, 16.39], [1.901, 9.104, 15.101], [5.614, 1.636, 23.269], [1.176, 8.726, 13.368], [3.81, 1.617, 19.565], [0.358, 0.342, 23.638], [5.563, 0.548, 19.499], [5.826, 1.799, 17.864], [2.268, 5.645, 19.645], [8.984, 9.746, 18.118], [2.383, 4.63, 18.006], [0.14, 1.83, 19.541], [7.363, 5.593, 23.656], [9.115, 6.89, 23.278], [3.863, 2.782, 23.698], [3.866, 4.226, 22.172], [2.113, 0.387, 21.686], [8.769, 1.815, 17.762], [3.866, 5.592, 23.648], [5.571, 9.624, 17.883], [9.359, 6.133, 16.116], [2.208, 9.811, 18.215], [3.033, 7.454, 11.667], [5.581, 8.673, 15.716], [7.497, 1.0, 12.898], [0.365, 9.588, 16.315], [7.306, 1.754, 19.91], [3.48, 3.688, 15.576], [8.932, 0.245, 16.112], [3.906, 3.033, 17.778], [5.505, 7.215, 17.963], [7.15, 2.644, 14.814], [8.498, 6.522, 12.402], [1.764, 9.508, 11.401], [1.419, 6.496, 13.041], [1.017, 2.967, 14.216], [4.007, 9.491, 14.18], [2.369, 5.89, 16.256], [7.365, 6.858, 19.682]]}, "run_times": ["melt and quench of 2 cells with the learned potential PET-MAD, 64 runs (163 atoms): 2,271 to 5,568 s each on 4 vCPUs (AMD EPYC, Intel Xeon).", "r²SCAN relaxation in VASP, 127 runs (163 atoms): 936 to 10,244 s each on 16 vCPUs (AMD EPYC, Intel Xeon).", "HSE06 single point in VASP, 4 runs (163 atoms): 1,462 to 2,427 s each on 16 vCPUs (AMD EPYC, Intel Xeon)."]}